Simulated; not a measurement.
{"formula": "CaCrF5", "space_group": "P2_1/c", "property": "magnetic ordering temperature, exchange couplings and magnons", "method": {"name": "r²SCAN+U (U = 1 eV on Cr) fit to collinear orders' energies, with a classical Monte Carlo", "program": "The DFT code and UppASD 6.0.2", "known_error": "On oxides and fluorides with a U it was mostly too low, and came within a quarter of the measured ordering temperature for 7 of 9 in our first test but only 1 of 11 in a second, where it gave 0.1 to 2 times the measured one, and it was far too high for a ferromagnetic iodide."}, "notes": ["These values belong to the calculated collinear order, which may well not be the real one, and another order would have others.", "The couplings are from the energies of collinear orders, with the relaxed crystal held. 20 runs were made, in cells of up to 56 atoms. The k-meshes have 16 to 36 points.", "The model leaves out anisotropy, which can hold a collinear order against a small gain.", "The Curie–Weiss temperature is much rougher than an ordering temperature, and can have the wrong sign where couplings compete.", "A coupling's neighbours are the number of such pairs that an atom of its first site has, on average.", "With the same couplings, quantum spins S would have mean-field and Curie–Weiss temperatures (S + 1)/S times as large as these classical ones.", "With a U the couplings and magnons may still be too strong. Classical spins order too low, which can hide that in the temperature.", "The remaining notes are on the crystal's structure and ground state.", "In our tests on five chlorides and bromides, the gap in r²SCAN with a U was up to 1.5 eV too narrow. We have tested no fluoride, whose gap may be several eV too narrow.", "r²SCAN+U can choose the wrong magnetic order, or give one to a crystal that really has none."], "caution": "The crystal's structure or ground state is in some doubt; see the notes after the results.", "structure": {"cell": {"a": 5.44, "b": 10.102, "c": 7.498, "beta": 109.72}, "sites": [["Ca", "4e", 0.0312, 0.0204, 0.2551], ["Cr", "4e", 0.3919, 0.2459, 0.5996], ["F", "4e", 0.105, 0.122, 0.5556], ["F", "4e", 0.1466, 0.1123, 0.004], ["F", "4e", 0.3266, 0.6399, 0.362], ["F", "4e", 0.3617, 0.2007, 0.3412], ["F", "4e", 0.3844, 0.603, 0.8074]], "relaxed_in": "r²SCAN+U (U = 1 eV on Cr)", "starting_structure": "a calculated one from the Alexandria database"}, "values": {"curie_temperature_K": null, "mean_field_temperature_K": null, "curie_weiss_temperature_K": 0.29, "model_keeps_the_order": false, "magnon_bandwidth_meV": null, "mean_spins_with_what_they_induce_μB": {"Cr": 3.0}, "chief_couplings": [{"pair": "Cr–Cr", "distance_Å": 3.75, "neighbours": 2, "J_meV": -0.03}, {"pair": "Cr–Cr", "distance_Å": 5.44, "neighbours": 3, "J_meV": 0.01}, {"pair": "Cr–Cr", "distance_Å": 5.47, "neighbours": 2, "J_meV": 0.01}, {"pair": "Cr–Cr", "distance_Å": 5.49, "neighbours": 2, "J_meV": 0.0}, {"pair": "Cr–Cr", "distance_Å": 5.58, "neighbours": 1, "J_meV": -0.02}, {"pair": "Cr–Cr", "distance_Å": 6.39, "neighbours": 1, "J_meV": 0.02}, {"pair": "Cr–Cr", "distance_Å": 6.52, "neighbours": 1, "J_meV": 0.0}, {"pair": "Cr–Cr", "distance_Å": 7.43, "neighbours": 2, "J_meV": 0.0}, {"pair": "Cr–Cr", "distance_Å": 7.49, "neighbours": 2, "J_meV": 0.03}, {"pair": "Cr–Cr", "distance_Å": 7.49, "neighbours": 2, "J_meV": 0.0}]}, "measured": ["Measured on CaCrF5 (C2/c): Curie-Weiss temperature -28 K (powder, magnetic susceptibility)."], "ground_state": {"method": "r²SCAN+U", "program": "dft", "energy_above_hull_meV_per_atom": 9, "magnetic_order": "ferromagnetic", "kind_of_order_is_decided_in_this_method": false}, "notes_on_the_results": {"notes": ["They are fitted to E = −Σ J e·e over pairs of unit vectors, so a positive J favours parallel spins. There are 12 couplings, out to 7.6 Å, which take in those of longer bonds. Of the couplings, 1 is too small to tell from none, and taken as none. The fit has no separate term for one bond within that reach, at 7.58 Å, so its coupling is either missing or taken in by others. The fit misses the energies by 0.00 meV per spin, where those energies span 0.13 meV per spin.", "All of one atom's couplings add up to: Cr +0.07 meV.", "Cooled in UppASD, the model ends in a spiral with a period of about 6.5 Å, 0.04 meV per spin below this order. That gain is 54.6% of the cooled state's energy. In that state the Cr–Cr pairs at 3.75 Å that are parallel in this order have a mean cosine of −0.77, and the Cr–Cr pairs at 5.58 Å that are parallel in this order have a mean cosine of −0.84.", "In a classical Monte Carlo (UppASD) the cooled state orders at 0.34 K, against 0.64 K in mean field. Since that state isn't the collinear order that was calculated, neither of its temperatures is given as a value.", "The remaining notes are on the crystal's structure and ground state.", "The magnetic order is undecided, since the lowest states are too close to rank with confidence.", "The gap depends on the order: in r²SCAN+U and on the same k-points, another state, with opposed spins and no net moment, has a gap that is 0.46 eV wider."]}, "run_times": {"this_property": ["r²SCAN+U single point, 20 runs (spin-polarised): from 14 s (28 atoms, 36 k-points) to 31 s (56 atoms, 20 k-points) on 16 vCPUs (AMD EPYC), summing to 7.4 min.", "UppASD, classical Heisenberg Monte Carlo temperature scan with the model's ground state (4 spins and 36 couplings per cell, supercells of some thousands of spins): 28 s on 16 vCPUs (AMD EPYC).", "Together these used 2.1 vCPU-hours."]}}